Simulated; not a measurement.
{"formula": "Fr5AgO2Se", "space_group": "P4/mmm", "property": "spin–orbit splittings at the band edges", "method": {"name": "r²SCAN with spin–orbit coupling", "program": "dft", "known_error": "In our tests on 11 semiconductors with no atom heavier than tellurium, r²SCAN's split-off energies were typically 5% under the measured ones (in Carrier and Wei, arXiv:cond-mat/0403409), while its gaps are usually too narrow, and its spin splittings have had only one test against measurement (Sakano et al., arXiv:1205.3005)."}, "notes": ["The bands, and so the gap, were made self-consistent with spin–orbit coupling, with no atom moved.", "The crystal has an inversion, which with time reversal keeps every level twofold, so no band's spins are split.", "The remaining notes are on the crystal's structure and ground state.", "Nearly all the compounds of Fr from which the hull is built are copies of like elements' compounds, so a missing competing phase is likelier than usual.", "r²SCAN+rVV10 puts Cu's and Ag's filled d levels too high, so such a compound's gap is typically 0.6 to 1.1 eV too narrow, and can close."], "structure": {"cell": {"a": 5.956, "c": 9.875}, "sites": [["Fr", "1a", 0, 0, 0], ["Fr", "4i", 0, 0.5, 0.2588], ["Ag", "1b", 0, 0, 0.5], ["O", "2g", 0, 0, 0.2969], ["Se", "1c", 0.5, 0.5, 0]], "relaxed_in": "r²SCAN+rVV10", "starting_structure": "a guess, made by putting other elements into another crystal's structure, with its cell estimated from like compounds, by learned potentials and a fit to DFT's volumes"}, "values": {"r²SCAN_gap_without_the_coupling_eV": 1.07, "r²SCAN_gap_with_the_coupling_eV": 1.06, "valence_top_at": "Z", "conduction_bottom_at": "Γ", "valence_spin_splitting_meV": 0, "valence_spin_splitting_coefficient_α_eV_Å": 0, "conduction_spin_splitting_meV": 0, "conduction_spin_splitting_coefficient_α_eV_Å": 0}, "ground_state": {"method": "r²SCAN+rVV10", "program": "dft", "energy_above_hull_meV_per_atom": 33, "magnetic_order": "none"}, "notes_on_the_results": {"notes": ["Without the coupling, neither edge is a threefold level that lies clear of the other bands, so no split-off energy is given."]}, "run_times": {"this_property": ["r²SCAN single point, 2 runs (9 atoms): 17 s (36 k-points) and 32 s (128 k-points) on 4 vCPUs (Intel Xeon).", "r²SCAN single point with band energies, 2 runs (9 atoms, 36 k-points): 33 s (bands at 12 k-points) and 44 s (bands at 42 k-points) on 4 vCPUs (Intel Xeon).", "r²SCAN+SOC single point with band energies (9 atoms, 36 k-points, with a search for the band edges over many further k-points): 4.7 min on 16 vCPUs (Intel Xeon).", "Together these used 84 vCPU-minutes."]}}